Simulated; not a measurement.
{"fragment": "Ni", "formula": "Ni", "covered_by": "Ni(Cp)*, 4 in the cell, or 2.4 a nm²", "abbreviations": {"Cp": "cyclopentadienyl, C5H5"}, "face": "NiAl(110)", "about": "Part of a network of reactions for the thermal atomic layer deposition of NiAl on itself. The slab was cut from the crystal at rev-vdW-DF2's lattice (a = 2.881 Å), and is 6.2 Å thick, with its lowest 50% of atoms held and Al and Ni outermost. In rev-vdW-DF2 it had the lowest surface energy of 8 endings of 5 low-index faces that aren't polar, each in its smallest cell, at chemical potentials midway between those of the film's equilibria with its two neighbouring solids. In rev-vdW-DF2's tests of this slab with Cl, CO and an adatom, a finer k-mesh than the energies' moved an energy of adsorption by up to 0.02 eV (1.2%), a wider cell (where the site was the same) by 0.01 eV (1.1%), and more held layers by 0.04 eV (2.9%), where the percentages are of those energies' mean size.", "method": "Plane-wave PAW DFT in our DFT code. rev-vdW-DF2 made the structures and vibrations, from starts that learned potentials proposed, and r²SCAN+rVV10, optB88-vdW and RPBE are single points on those structures. optB88-vdW is close kin to rev-vdW-DF2, so their agreement shows little. RPBE has no dispersion, so it binds large fragments too weakly, to the slab and to each other. A star marks what is adsorbed. Energies are electronic, with no zero-point energy unless they say so. PET-MAD ran with D3 dispersion. The slab is Al56Ni56, with its lowest 56 atoms held, in a cell of 1.64 nm² by 22.5 Å, with a dipole correction. Its k-mesh is 2×2 shifted for structures and 3×3 for energies, which are extrapolated from a Gaussian smearing of 0.2 eV. Each energy had a search for lower electronic states. rev-vdW-DF2's also tested for a magnet, and the other methods have spin only where it found one. In a bond or a structure the slab's atoms are marked (s) and the layer's (l), and z is from the slab's highest atom under the layer alone. Atoms count as bonded within 1.22 times the sum of their covalent radii plus 0.1 Å, and hollows of different stacking aren't told apart. Wavenumbers are with the slab held still, so by the reduced mass the stretch of a bond to one of its atoms is too low, by up to about half where that atom is much the lighter. The layer is held still too, so the stretch of a heavy atom's bond to one of its light atoms can be several times too low. The layer's copies are spectators, and whatever the equation names is added to them. Every structure has that same count, which stay whole on the slab but are arranged anew, and its energy is taken against the layer alone, as its own search arranged it, which needn't be the lowest way. What is added can squeeze the spectators into the rest of a small cell, which can cost more than on a wide face at this coverage. Only a metal atom that is added, bare or in a complex, may bond to spectators, and not if one of its ligands is their like. Any other bond to one counts as another species, and so as another step. Whether such a layer would form, or last at a process's temperature, isn't tested here.", "the_layer_alone_in_rev-vdW-DF2": {"copies_by_their_bonds": {"Ni to 2 Al and 2 Ni": 4}}, "known_errors": ["Against 9 binding energies of H, O and small molecules on Ru, Rh and Ir, derived from measurements, the mean absolute error was 0.33 eV (29% of the mean size) in rev-vdW-DF2, 0.49 (43%) in r²SCAN+rVV10, 0.33 (29%) in optB88-vdW and 0.29 (25%) in RPBE. In rev-vdW-DF2, all of them were too strong. RPBE's error is mostly that of NH₃ and two alkanes, which it binds too weakly or not at all. In rev-vdW-DF2, 7 differences between them of over 0.2 eV (0.61 on average) were 25% off, and 100% had the right sign. So rev-vdW-DF2 missed our pass mark (0.2 eV and 25%, with differences under 50% off and 85% right in sign). Trends between faces are barely tested. No measured case had a halogen, a precursor or a large ligand, or was on Mo or a compound.", "That check is of clean faces. Among spectators only two values were checked, water's binding among O on Ru and CO's barrier to burning among O on Rh (with 0.44 of a layer, against the measured 0.5), and the mean absolute error was 0.18 eV (20% of the mean size) in rev-vdW-DF2, 0.33 (37%) in r²SCAN+rVV10, 0.18 (21%) in optB88-vdW and 0.27 (30%) in RPBE. These are too few for a pass.", "A lower arrangement may exist. A fragment that is no step's reactant has seldom had such a start.", "Of 161 random states and tops on covered faces, a search twice as long from another seed found one lower by over 0.1 eV for 29 (18%), by 1.12 eV at most, and only a higher one for 25. It found one for 1 of the 2 that had none.", "In 14 random cases with no spin in the narrower cells, VASP's r²SCAN+rVV10 gave the saddles' heights over their two ends within 0.008 eV of this program's on average (1.0% of their mean size), and 0.04 eV at worst."], "search": "The learned potential PET-MAD relaxed 70 starts, and then 32 changes to the lowest. Some were set aside, as a spectator broke up (2 starts). Another learned potential relaxed the lowest again. DFT relaxed 4 of the proposed structures.", "reaction": "Ni(solid) → Ni*", "its_energy_eV": {"covered": {"rev-vdW-DF2": 0.52, "r²SCAN+rVV10": 0.67, "optB88-vdW": 0.52, "RPBE": 0.55, "range": "0.15 eV, 27% of their mean size (0.15 eV without RPBE)", "signs": "agree"}, "clean": {"rev-vdW-DF2": 0.96, "r²SCAN+rVV10": 1.2, "optB88-vdW": 0.92, "RPBE": 0.87}}, "rise_from_the_clean_face_eV": {"rev-vdW-DF2": -0.44, "r²SCAN+rVV10": -0.53, "optB88-vdW": -0.4, "RPBE": -0.31, "range": "0.22 eV, 52% of their mean size (0.13 eV without RPBE)", "signs": "agree"}, "in_rev-vdW-DF2": {"bonded": "Ni to 2 Al and 2 Ni; Ni to a spectator's C; Ni to a spectator's Ni", "bonded_on_the_clean_face": "Ni to 2 Al and 2 Ni", "bonds_to_the_slab_Å": {"Ni1–Ni(s)": [2.29, 2.47], "Ni1–Al(s)": [2.48, 2.52]}, "bader_charge_e": -0.39, "work_function_eV": {"the_layer_alone": 4.28, "with_it": 4.21}, "wavenumbers_cm-1": "121 172 223", "to_the_nearest_spectators_Å": ["Ni1–C(l) 2.03", "Ni1–Ni(l) 2.54", "Ni1–H(l) 3.14", "Ni1–H(l) 3.24"], "structure_Å": "Ni1 0.00 0.00 1.37; Al(s) 0.95 -1.71 -0.15; Al(s) -1.35 1.52 -0.12; Ni(s) 1.06 0.80 -0.50; Ni(s) -1.51 -1.02 -0.29; C(l) 0.87 0.36 3.17; Ni(l) 2.09 1.43 1.57; H(l) -0.93 -2.59 2.88; H(l) -2.55 0.99 3.10"}, "notes": ["Some of the clean face's values are from a cell of another width."], "run_times": ["a search for a fragment's layers with the learned potential PET-MAD (200 atoms): 2,827 s on 16 vCPUs (AMD EPYC).", "anneals by molecular dynamics, and relaxations with a learned potential, and not DFT (156 atoms): 114 s on one shared H100.", "relaxations with a learned potential, and not DFT, 2 runs (156 to 157 atoms): 2 to 3 s each on one shared H100.", "rev-vdW-DF2 relaxation of a slab in our DFT code, 9 runs (156 to 157 atoms): 232 to 1,655 s each on 16 vCPUs (AMD EPYC, Intel Xeon).", "rev-vdW-DF2 single point on a slab in our DFT code, with a search for lower electronic states, 4 runs (156 to 157 atoms): 209 to 866 s each on 16 vCPUs (AMD EPYC, Intel Xeon).", "a search for a fragment's poses with the learned potential PET-MAD (113 atoms): 79 s on 16 vCPUs (Intel Xeon).", "a search for a fragment's poses among spectators with the learned potential PET-MAD (157 atoms): 777 s on 16 vCPUs (AMD EPYC).", "r²SCAN+rVV10 single point on a slab in our DFT code, with a search for lower electronic states, 2 runs (156 to 157 atoms): 247 to 313 s each on 16 vCPUs (AMD EPYC, Intel Xeon).", "optB88-vdW single point on a slab in our DFT code, with a search for lower electronic states, 2 runs (156 to 157 atoms): 171 to 238 s each on 16 vCPUs (Intel Xeon).", "RPBE single point on a slab in our DFT code, with a search for lower electronic states, 2 runs (156 to 157 atoms): 66 to 72 s each on 16 vCPUs (AMD EPYC, Intel Xeon).", "rev-vdW-DF2 force constants of an adsorbate by finite differences in our DFT code (157 atoms): 245 s on 16 vCPUs (Intel Xeon)."]}